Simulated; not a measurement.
{"material": "amorphous SiO₂/largely crystalline HfO₂ with an oxide layer of 75% Al and 25% Gd", "family": "dipole layers between amorphous silica and largely crystalline hafnia", "design": {"dopant": "Al", "codopant": "Gd", "share": 25}, "added_cations_1e14_per_cm2": {"Al": 5.44, "Gd": 1.81}, "method": "Learned potentials made this structure. NEP89 quenched the two films, and PET-MAD relaxed them, and then, with every mass set to 25 u, melted the middle of the stack at 5000 K, held it at 3200 K for 4.5 ps, cooled it to 1400 K in 9 ps and then to 100 K, and relaxed it. r²SCAN in VASP at 420 eV (PAW, Γ point, dipole correction) then relaxed it for up to 12 steps, towards 0.12 eV/Å. Atoms tagged 0 stayed where the potentials put them, and those tagged 2 moved as one body. A threshold shift is the vacuum step of a blank, which is the same stack with a layer of HfO₂, less this stack's. The learned potential is poor for open 4f shells, so it melted Y in place of Gd, and only the DFT relaxation tells the two apart. There Gd is trivalent, with its 4f electrons held in the core, so their levels are left out of the gap. Our DFT code has no PAW file of Eu, Gd or Yb with 4f in the core, so VASP calculated these cells. The undoped ones are our DFT code's.", "check_against_measurements": "This method missed its check: for six elements, differences between mean shifts were 0.32 V off, where 0.25 was allowed and predicting no change gives 0.44. That supports a large change's direction, and not its size. The other quantities are unchecked. Measured with Al alone, in other stacks: +40 mV for each 10¹⁴/cm² (Suarez-Segovia et al., IEEE Electron Device Letters), and +0.12 V for 0.56 nm of its oxide (Zheng et al., IEEE Transactions on Electron Devices, 2022). Measured with Gd alone, in other stacks: about −0.35 V from a cap of unknown dose, though +0.11 V without the gate's silicon overlayer (Caraveo-Frescas et al., Applied Physics Letters, 2012).", "limits": "There is no silicon channel, gate metal or fixed charge, and the layer was put at the interface by hand. The potentials have no explicit long-range electrostatics. PET-MAD's energies favour large dipoles more than r²SCAN's do, so it probably exaggerates differences between layers. The slab's free faces can set its gap. The melt's height is fixed by an assumed volume for each oxide, which the added thickness mostly repeats.", "note": "This is one small glass. Its step scatters from glass to glass by 0.6 to 1.2 V, depending on the layer, so only the mean of many is a prediction. A state's shares are of its weight inside VASP's PAW spheres, and another division would give other shares.", "zero_of_the_shifts": "The blank only adds HfO₂ to HfO₂, which should shift nothing, yet its vacuum step lies 0.26 ± 0.05 V from that of the stack with no layer, for an unknown cause. So the zero of these shifts is unsure by about that much, and those from the blank were mostly more negative than the measured ones. This layer's mean shift is negative from the blank and positive from the stack with no layer, so the calculation doesn't show which way it moves a threshold.", "threshold_shift_of_all_cells_V": {"mean": -0.094, "standard_error": 0.076, "cells": 127, "mean_from_the_stack_with_no_layer": 0.171}, "r2SCAN": {"vacuum_step_hafnia_less_silica_eV": -2.041, "slab_gap_eV": 3.626, "highest_filled_state_shares": {"Si": 0.0, "O": 0.91, "Hf": 0.05, "Al": 0.0, "Gd": 0.03}, "lowest_empty_state_shares": {"Si": 0.0, "O": 0.14, "Hf": 0.86, "Al": 0.0, "Gd": 0.0}, "threshold_shift_V": 0.649, "largest_force_left_eV_per_angstrom": 0.072, "dopants": {"Al": {"effective_coordination_number": 3.92, "oxygen_bond_angstrom": 1.774, "share_of_its_oxygens_on_Si": 0.42, "share_of_its_oxygens_on_Hf": 0.67}, "Gd": {"effective_coordination_number": 3.82, "oxygen_bond_angstrom": 2.17, "share_of_its_oxygens_on_Si": 0.7, "share_of_its_oxygens_on_Hf": 0.2}}, "Si_O_Si_bridges": 41, "oxygens_on_one_Si": 14, "O_O_bonds": 0}, "structure_from_the_learned_potentials": {"cell_angstrom": [10.5, 10.5, 29.0], "elements": "Si O O O O O O O O O Si Si O Si O O O O O Si O O Si Si Si O O Si O O O O O Si Si Si Si O O O Si O Si O O Si O Si O O O O O O O Si Si O O Si O Si Si O O Si O O O O O Si Hf Hf O Hf Hf O O O Hf O Hf O O O O O O O O O O O Hf Hf O O O O O O O O O O O Hf O O O Hf O Hf Hf O Hf O O Hf O Hf Hf O O Hf O O Hf O O Hf Hf O Hf O O O Hf O Hf O O Hf O Al Gd O O O Al O Al Gd O O O O Al Al Al O O O", "tags": "01001000000011111010000110011010001111010101011010101011001001100001111011121212221222222221112211222112122112121211121212221112211121211112122111111111111111111111", "positions_angstrom": [[1.001, 0.464, 6.423], [0.438, 9.821, 10.599], [0.733, 9.462, 5.796], [10.414, 1.648, 6.081], [2.037, 0.194, 15.315], [9.079, 9.995, 8.76], [3.467, 5.588, 7.635], [7.79, 6.24, 5.435], [2.524, 7.428, 5.81], [0.857, 7.606, 7.748], [3.625, 1.691, 6.886], [9.263, 5.832, 6.017], [7.094, 8.081, 15.634], [4.76, 10.105, 12.11], [0.768, 3.904, 11.438], [5.426, 2.72, 14.369], [7.025, 6.647, 11.927], [1.061, 4.887, 7.984], [0.674, 9.278, 13.145], [0.24, 6.236, 8.377], [2.949, 3.075, 7.373], [9.174, 3.035, 8.114], [0.988, 7.881, 6.145], [7.606, 5.155, 11.43], [3.721, 3.003, 10.628], [4.939, 6.402, 5.486], [7.831, 2.153, 6.057], [8.5, 8.299, 16.29], [0.164, 6.163, 10.008], [4.55, 7.909, 7.567], [4.957, 2.178, 10.016], [6.599, 3.22, 8.114], [0.977, 0.293, 8.028], [2.572, 4.368, 8.247], [0.971, 2.326, 11.146], [10.476, 0.199, 9.309], [0.119, 5.454, 11.502], [7.401, 8.977, 10.598], [10.41, 6.859, 5.425], [5.927, 0.585, 12.513], [3.802, 6.824, 6.602], [7.925, 2.393, 10.331], [9.294, 2.764, 6.491], [7.668, 4.876, 9.831], [5.089, 1.95, 6.219], [6.33, 7.889, 11.135], [3.143, 4.231, 9.745], [7.906, 3.385, 9.092], [2.476, 1.981, 10.698], [3.947, 0.714, 8.12], [9.087, 7.243, 17.49], [9.305, 6.053, 7.642], [10.495, 1.698, 10.022], [6.349, 5.993, 7.597], [0.671, 6.464, 12.603], [4.084, 3.539, 13.694], [7.565, 9.588, 9.09], [6.233, 4.165, 5.66], [9.023, 0.204, 12.316], [6.339, 5.727, 5.99], [6.504, 0.295, 8.865], [4.994, 0.68, 9.354], [0.021, 10.285, 12.124], [2.498, 0.951, 5.975], [7.126, 8.416, 8.072], [6.422, 2.822, 6.527], [9.533, 4.225, 5.765], [9.112, 5.125, 11.965], [5.576, 7.225, 9.876], [4.065, 3.531, 12.086], [4.533, 10.104, 10.472], [5.906, 7.376, 8.302], [1.695, 5.521, 19.338], [8.911, 3.298, 19.394], [0.896, 1.28, 12.502], [8.818, 6.919, 23.146], [5.177, 7.651, 19.341], [1.815, 8.173, 21.562], [3.215, 6.863, 19.55], [1.818, 0.199, 21.757], [3.567, 9.585, 22.046], [5.317, 8.173, 21.564], [5.477, 1.952, 16.263], [0.071, 5.769, 23.57], [3.567, 2.962, 23.517], [8.818, 5.447, 21.76], [0.068, 8.209, 23.519], [5.316, 2.923, 21.561], [7.064, 2.961, 23.516], [7.067, 8.212, 23.522], [3.569, 0.522, 23.57], [1.681, 7.944, 17.474], [7.46, 1.686, 16.353], [9.708, 8.045, 15.207], [3.568, 4.334, 22.046], [0.068, 9.584, 22.048], [1.643, 7.423, 15.094], [4.709, 0.162, 16.318], [0.068, 2.961, 23.515], [7.067, 0.522, 23.575], [1.818, 2.924, 21.561], [4.184, 8.135, 14.948], [8.435, 4.236, 17.636], [3.568, 5.772, 23.573], [3.652, 9.394, 19.988], [8.817, 8.174, 21.564], [5.32, 0.198, 21.756], [1.749, 1.602, 16.942], [7.008, 3.842, 19.935], [5.316, 5.448, 21.757], [2.259, 10.319, 17.91], [7.067, 9.584, 22.05], [6.219, 6.29, 18.407], [1.819, 6.919, 23.144], [0.419, 6.543, 16.479], [3.407, 10.421, 12.879], [4.239, 0.113, 18.366], [8.817, 0.197, 21.761], [3.34, 4.036, 19.848], [5.318, 1.669, 23.144], [7.072, 8.821, 19.767], [8.817, 1.67, 23.146], [5.317, 6.919, 23.146], [7.066, 5.772, 23.57], [0.117, 4.284, 19.99], [5.203, 2.966, 19.342], [4.485, 8.628, 17.779], [0.068, 0.522, 23.571], [1.819, 1.671, 23.144], [8.802, 1.48, 18.887], [0.342, 7.022, 19.519], [1.826, 8.612, 19.332], [7.066, 4.335, 22.046], [0.004, 9.518, 19.856], [0.069, 4.335, 22.045], [1.434, 5.148, 17.489], [5.673, 3.703, 17.512], [3.796, 1.505, 19.892], [8.998, 8.31, 19.315], [1.82, 5.449, 21.754], [9.146, 3.497, 15.788], [3.564, 8.212, 23.516], [8.817, 2.923, 21.562], [2.89, 8.922, 16.051], [8.48, 9.582, 17.423], [7.754, 0.702, 17.771], [5.739, 7.053, 14.326], [3.661, 2.172, 17.415], [6.731, 4.166, 12.349], [10.077, 5.148, 15.372], [2.334, 2.458, 19.903], [8.128, 3.095, 14.15], [2.324, 0.949, 13.732], [7.609, 1.796, 12.32], [6.939, 5.157, 15.517], [0.124, 2.289, 16.067], [6.057, 1.169, 18.505], [4.678, 4.997, 14.09], [6.626, 4.092, 14.136], [6.822, 5.055, 17.308], [0.484, 7.719, 13.818], [5.351, 8.502, 12.303], [1.138, 2.172, 18.735], [2.849, 2.616, 14.209]]}, "structure_after_r2SCAN": {"cell_angstrom": [10.5, 10.5, 29.0], "elements": "Si O O O O O O O O O Si Si O Si O O O O O Si O O Si Si Si O O Si O O O O O Si Si Si Si O O O Si O Si O O Si O Si O O O O O O O Si Si O O Si O Si Si O O Si O O O O O Si Hf Hf O Hf Hf O O O Hf O Hf O O O O O O O O O O O Hf Hf O O O O O O O O O O O Hf O O O Hf O Hf Hf O Hf O O Hf O Hf Hf O O Hf O O Hf O O Hf Hf O Hf O O O Hf O Hf O O Hf O Al Gd O O O Al O Al Gd O O O O Al Al Al O O O", "tags": "01001000000011111010000110011010001111010101011010101011001001100001111011121212221222222221112211222112122112121211121212221112211121211112122111111111111111111111", "positions_angstrom": [[1.001, 0.464, 6.423], [0.515, 9.728, 10.536], [0.733, 9.462, 5.796], [10.414, 1.648, 6.081], [2.06, -0.181, 15.249], [9.079, 9.995, 8.76], [3.467, 5.588, 7.635], [7.79, 6.24, 5.435], [2.524, 7.428, 5.81], [0.857, 7.606, 7.748], [3.625, 1.691, 6.886], [9.263, 5.832, 6.017], [7.254, 7.74, 15.506], [4.759, 9.949, 12.046], [0.796, 3.803, 11.413], [5.528, 2.4, 14.303], [7.11, 6.591, 11.905], [1.061, 4.887, 7.984], [0.787, 9.168, 13.097], [0.24, 6.236, 8.377], [2.949, 3.075, 7.373], [9.174, 3.035, 8.114], [0.988, 7.881, 6.145], [7.654, 5.071, 11.456], [3.7, 2.94, 10.631], [4.939, 6.402, 5.486], [7.831, 2.153, 6.057], [8.665, 7.881, 16.17], [0.139, 6.109, 9.997], [4.55, 7.909, 7.567], [4.964, 2.135, 10.049], [6.599, 3.22, 8.114], [0.977, 0.293, 8.028], [2.572, 4.368, 8.247], [0.984, 2.226, 11.127], [10.488, 0.145, 9.297], [0.153, 5.35, 11.461], [7.419, 8.942, 10.586], [10.41, 6.859, 5.425], [5.921, 0.424, 12.471], [3.802, 6.824, 6.602], [7.929, 2.386, 10.327], [9.294, 2.764, 6.491], [7.675, 4.856, 9.849], [5.089, 1.95, 6.219], [6.385, 7.815, 11.11], [3.15, 4.196, 9.757], [7.906, 3.385, 9.092], [2.463, 1.899, 10.601], [3.947, 0.714, 8.12], [9.264, 6.766, 17.307], [9.305, 6.053, 7.642], [10.454, 1.613, 10.053], [6.349, 5.993, 7.597], [0.76, 6.354, 12.522], [4.137, 3.237, 13.759], [7.565, 9.588, 9.09], [6.233, 4.165, 5.66], [9.084, 0.0, 12.272], [6.339, 5.727, 5.99], [6.504, 0.295, 8.865], [4.987, 0.652, 9.351], [0.094, 10.144, 12.068], [2.498, 0.951, 5.975], [7.126, 8.416, 8.072], [6.422, 2.822, 6.527], [9.533, 4.225, 5.765], [9.162, 5.01, 11.972], [5.611, 7.159, 9.869], [3.973, 3.341, 12.156], [4.527, 10.021, 10.414], [5.906, 7.376, 8.302], [1.844, 5.001, 19.159], [9.068, 2.774, 19.237], [0.938, 1.159, 12.471], [8.971, 6.344, 22.972], [5.303, 7.15, 19.2], [1.967, 7.598, 21.388], [3.364, 6.341, 19.36], [1.97, -0.376, 21.582], [3.72, 9.01, 21.871], [5.469, 7.598, 21.39], [5.578, 1.452, 16.114], [0.223, 5.194, 23.395], [3.72, 2.387, 23.342], [8.97, 4.872, 21.586], [0.22, 7.634, 23.344], [5.468, 2.348, 21.386], [7.216, 2.386, 23.342], [7.219, 7.636, 23.347], [3.721, -0.053, 23.396], [1.919, 7.514, 17.317], [7.471, 0.992, 16.13], [9.886, 7.75, 15.098], [3.72, 3.759, 21.871], [0.22, 9.009, 21.874], [1.804, 7.146, 14.94], [4.624, -0.27, 16.179], [0.22, 2.386, 23.34], [7.219, -0.053, 23.401], [1.97, 2.349, 21.386], [4.312, 7.841, 14.752], [8.621, 3.75, 17.491], [3.72, 5.196, 23.398], [3.797, 8.845, 19.836], [8.969, 7.598, 21.39], [5.472, -0.377, 21.582], [1.928, 1.226, 16.8], [7.163, 3.292, 19.763], [5.469, 4.873, 21.583], [2.394, 9.892, 17.817], [7.219, 9.009, 21.876], [6.39, 5.781, 18.346], [1.971, 6.344, 22.97], [0.654, 6.193, 16.312], [3.403, 10.226, 12.813], [4.353, -0.376, 18.274], [8.969, -0.378, 21.587], [3.486, 3.509, 19.697], [5.47, 1.094, 22.97], [7.229, 8.317, 19.649], [8.97, 1.094, 22.971], [5.469, 6.344, 22.972], [7.218, 5.197, 23.396], [0.263, 3.781, 19.825], [5.333, 2.442, 19.164], [4.697, 8.18, 17.646], [0.22, -0.053, 23.396], [1.971, 1.096, 22.969], [8.911, 0.99, 18.688], [0.516, 6.508, 19.294], [1.97, 8.107, 19.176], [7.218, 3.76, 21.871], [0.144, 8.969, 19.712], [0.221, 3.76, 21.87], [1.608, 4.733, 17.293], [5.892, 3.172, 17.347], [3.937, 0.973, 19.802], [9.137, 7.794, 19.152], [1.972, 4.874, 21.579], [9.389, 3.237, 15.632], [3.716, 7.637, 23.341], [8.969, 2.348, 21.387], [3.074, 8.596, 15.923], [8.638, 9.086, 17.365], [7.845, 0.182, 17.62], [5.888, 6.726, 14.187], [3.839, 1.752, 17.412], [6.764, 4.133, 12.419], [10.299, 4.844, 15.162], [2.488, 1.932, 19.734], [8.21, 2.807, 14.122], [2.301, 0.668, 13.709], [7.654, 1.586, 12.27], [7.115, 4.861, 15.492], [0.326, 1.982, 15.918], [6.169, 0.651, 18.354], [4.734, 4.663, 14.234], [6.704, 3.802, 14.164], [6.989, 4.572, 17.232], [0.62, 7.58, 13.734], [5.362, 8.378, 12.241], [1.26, 1.712, 18.583], [2.949, 2.261, 14.33]]}, "run_times": ["melt and quench of 2 cells with the learned potential PET-MAD, 64 runs (164 atoms): 2,095 to 5,584 s each on 4 vCPUs (AMD EPYC, Intel Xeon).", "r²SCAN relaxation in VASP, 128 runs (164 atoms): 663 to 18,390 s each on 16 vCPUs (AMD EPYC, Intel Xeon).", "HSE06 single point in VASP, 4 runs (164 atoms): 1,049 to 1,639 s each on 16 vCPUs (AMD EPYC, Intel Xeon)."]}